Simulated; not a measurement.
{"film": "amorphous In–Ga–Zn oxide (In:Ga:Zn = 3:1:2)", "defect": "one H in an oxygen vacancy", "method": "Plane-wave PAW DFT in VASP 6.6.1, with the potentials In_d, Ga_d_GW, Zn, O and H, at 450 eV, in a periodic amorphous cell of about 72 metal atoms, made self-consistent at the one k-point (¼, ¼, ¼). Each run begins with a rough one in PBEsol, which in a charged cell gives a BRMIX warning, as it starts from neutral atoms. Every run is a single point at a structure that r²SCAN relaxed in our DFT code, in a cell that a learned potential had quenched. A defect's structure is a minimum from a search about one site. It needn't be the lowest there, nor its charge the stable one. The cell has one defect for about 100 O, and a uniform background cancels any charge. Its O are matched to the perfect film's by the least movement, which also names any vacant site, and a distance from the defect is from the nearest of that site and its H. r²SCAN and LAK are meta-GGAs, and HSE06 is a screened hybrid. A quadrupole coupling, as NMR sees it, is C_Q = eQV_zz/h, where V_zz is the largest principal value in size of the electric field gradient at the nucleus, with the atoms at rest and no spin. η is that tensor's asymmetry, from 0 to 1, and near 1 the sign of C_Q means little. Q is 2.85783 for ²H, −25.58 for ¹⁷O, 772 for ¹¹⁵In, 107 for ⁷¹Ga and 122 for ⁶⁷Zn, in mb (Pyykkö, Mol. Phys. 116, 1328, 2018), the last good to 8%. The cores are frozen, so their polarisation is left out. The atoms described are any H, any hydroxyl's O, the nearest metal to any H on metal and, where electrons are trapped, the nearby metal or pair of metals whose spheres gain most s electrons in r²SCAN. Beside an H, those must also match the metals that hold the electrons in our DFT code. If that leaves no O or no metal, the most changed one is added, which is that within 4 Å whose 1s level the defect moves most, up or down. In, Ga and Zn count as bonded to O within 2.65, 2.35 and 2.5 Å, and to H within 2.45, 2.2 and 2.25, and H to O within 1.3.", "film's_making": "The film is modelled by 7 cubic, periodic and stoichiometric cells of 168 atoms, with no surface and no hydrogen of their own. A learned potential cooled each from a melt, at 10 K/ps from 1,900 to 700 K, at no pressure. 1 more of this film's cells was dropped for beginning to crystallise. r²SCAN relaxed the cells to zero pressure, though a cube keeps a shear stress of about 1 GPa, and aged them: it put a vacancy (neutral, and +2) or a proton at each O, or a hydride beside each metal atom, relaxed, undid that and relaxed again, and kept any form that was over 0.04 eV lower with no O–O or metal–metal bond. A wider search can still find lower ones. A sputtered or ALD film isn't made so, and its structure may differ.", "known_errors": "Against PySCF's r²SCAN with all electrons in 11 small molecules, the gradients at In, Ga and Zn were on average 10 to 12% too small with the usual potentials, and 2 to 4% with semicore ones, which free the next s and p shells. With either they were about 4% too small at O, and 3% too large at H. In four cells of amorphous InGaZnO₄, semicore potentials raised In's by 10%, Ga's by 9% and Zn's by 4%. No value here is corrected for that. In five defects' cells with the usual potentials, a cutoff of 600 eV or four k-points moved an element's in r²SCAN by under 1% on average. No larger cell was tried, and no second code has repeated a film.", "lab_check": "Against seven measured couplings of Zn, Ga and O in crystalline oxides and hydroxides, r²SCAN's median miss was 20%, which misses our bar of 15%, LAK's 20% and HSE06's 18%. r²SCAN's were 20 to 26% too small at three Ga, 43% at the one Zn, and up to 17% too large at three O. With semicore potentials, which we tried afterwards, its median miss was 18%. We found none at In or H, or in a film.", "series": "Quadrupole couplings: single H atoms in oxygen vacancies in amorphous In–Ga–Zn oxide (In:Ga:Zn = 3:1:2)", "cell": {"name": "cell 7, site 112, from a later search", "atoms_with_no_defect": "In36 Ga12 Zn24 O96", "side_Å": 12.89, "film's_density_g/cm³": 6.19}, "charge": "−1", "hydrogen_is": "H on metal", "metals_about_the_vacant_site_in_the_perfect_film": "In3Ga", "atoms_within_4_Å_of_the_defect_or_described_below,_by_their_numbers_in_this_cell,_xyz_in_Å": "the vacant site: 0.72 -2.22 0.01; H 167: 0.00 0.00 0.00; In 3: 1.57 0.25 -0.59; Ga 37: 0.37 -3.56 1.14; Zn 49: -1.36 0.93 0.75; In 22: -1.32 -1.99 -0.29; O 88: -1.85 -0.04 -1.12; In 19: 2.66 -3.18 -0.71; O 130: 1.08 -4.64 -0.50; O 75: -1.80 -0.84 1.53; O 125: 2.62 -1.23 -1.49; O 104: 2.13 0.12 1.51; O 160: 0.13 2.61 0.69; O 93: 0.49 -2.10 2.70; O 163: 0.60 1.69 -2.37; O 84: 3.29 -2.84 1.42; Zn 54: 0.40 -4.01 -2.37; O 137: -1.17 -2.95 -2.24; O 145: -1.41 -4.08 1.43; In 25: -1.24 0.62 -2.98; O 109: -0.73 1.29 2.95; In 32: 1.20 1.90 2.47; O 114: 2.75 1.96 -0.33; O 90: 1.25 -4.70 2.35; O 136: 2.19 -3.52 -2.92; In 11: 2.48 -1.36 3.01; In 6: 1.14 3.37 -1.04; O 118: -2.78 2.32 0.80; In 1: -0.97 -0.83 3.49; O 149: 0.21 -0.70 -3.91", "about_this_form": ["This form is a minimum in r²SCAN, but not in HSE06. Relaxing it in HSE06 in our DFT code led to another structure, with a move of 0.8 Å and a formation energy about 0.2 eV lower. All values here, HSE06's included, are at r²SCAN's structure.", "A wider search in r²SCAN has since found a lower form at this site and charge.", "In r²SCAN this form's highest filled level lies over the conduction edge or within 0.3 eV of it, so in a larger cell the band may take its electrons.", "Its H is bonded as at charge +1, and metals nearby trap the two further electrons. Except in Ga-rich films with no In, such forms nearly always lie over their site's form at +1 in HSE06, even with the Fermi level at the conduction edge."], "nuclei": [{"nucleus": "²H of atom 167", "is": "an H on metal", "neighbours_(and_how_many_O_each_metal_has)": "In at 1.70 Å (4 O), Zn at 1.81 Å (5 O), In at 2.41 Å (4 O); nearest O at 2.17 and 2.50 Å", "C_Q_MHz": {"r²SCAN": 0.083, "LAK": 0.086, "HSE06": 0.085}, "η": {"r²SCAN": 0.28, "LAK": 0.27, "HSE06": 0.29}}, {"nucleus": "¹⁷O of atom 88", "is": "the most changed O within 4 Å", "neighbours_(and_how_many_O_each_metal_has)": "In at 2.06 Å (6 O), Zn at 2.12 Å (5 O), Zn at 2.17 Å (5 O), In at 2.19 Å (4 O); H at 2.17 Å", "from_the_defect_Å": 2.17, "in_the_perfect_film": "Zn at 2.12 Å (5 O), In at 2.13 Å (5 O), In at 2.17 Å (6 O), In at 2.24 Å (6 O)", "moved_from_there_Å": 1.08, "in_the_perfect_film_in_r²SCAN": {"C_Q_MHz": -3.02, "η": 0.59}, "C_Q_MHz": {"r²SCAN": -2.93, "LAK": 2.85, "HSE06": -3.18}, "η": {"r²SCAN": 0.99, "LAK": 0.95, "HSE06": 0.9}}, {"nucleus": "¹¹⁵In of atom 3", "is": "the nearest metal to an H on metal", "neighbours": "O at 2.02, 2.10, 2.18 and 2.49 Å; H at 1.70 Å; nearest metal In at 3.19 Å", "from_the_defect_Å": 1.7, "in_the_perfect_film": "O at 2.05, 2.12, 2.13, 2.27 and 2.37 Å; nearest metal Zn at 3.16 Å", "moved_from_there_Å": 0.36, "in_the_perfect_film_in_r²SCAN": {"C_Q_MHz": 234, "η": 0.6}, "C_Q_MHz": {"r²SCAN": -353, "LAK": -351, "HSE06": -373}, "η": {"r²SCAN": 0.95, "LAK": 0.95, "HSE06": 0.94}}, {"nucleus": "¹¹⁵In of atom 22", "is": "a metal with a share of the trapped electrons", "neighbours": "O at 2.17, 2.18, 2.19 and 2.20 Å; H at 2.41 Å; nearest metal Ga at 2.71 Å", "from_the_defect_Å": 2.07, "in_the_perfect_film": "O at 2.13, 2.13, 2.14, 2.15, 2.24 and 2.42 Å; nearest metal Ga at 2.91 Å", "moved_from_there_Å": 0.09, "s_electrons_gained_in_r²SCAN": 0.1, "in_the_perfect_film_in_r²SCAN": {"C_Q_MHz": 244, "η": 0.33}, "C_Q_MHz": {"r²SCAN": 207, "LAK": 215, "HSE06": 229}, "η": {"r²SCAN": 0.69, "LAK": 0.78, "HSE06": 0.76}}, {"nucleus": "⁷¹Ga of atom 37", "is": "a metal with a share of the trapped electrons", "neighbours": "O at 1.88, 1.88, 2.08 and 2.14 Å; nearest metal In at 2.71 Å", "from_the_defect_Å": 1.79, "in_the_perfect_film": "O at 1.83, 1.87, 1.89, 2.02 and 2.25 Å; nearest metal In at 2.91 Å", "moved_from_there_Å": 0.22, "s_electrons_gained_in_r²SCAN": 0.08, "in_the_perfect_film_in_r²SCAN": {"C_Q_MHz": -23.7, "η": 0.81}, "C_Q_MHz": {"r²SCAN": -18.4, "LAK": -20.1, "HSE06": -19.6}, "η": {"r²SCAN": 0.97, "LAK": 0.9, "HSE06": 0.92}}], "other_atoms_within_4_Å": {"columns": "the atom (and its neighbours), its distance from the defect in Å, C_Q in MHz in the perfect film in r²SCAN, the same here in r²SCAN, LAK and HSE06, and η here in r²SCAN", "rows": ["Zn 49 (5 O and 1 H, was 5 O) 1.81 -16.0 -15.9 -16.2 -16.3 0.14", "In 19 (5 O, was 6 O) 2.28 75 -113 -113 -123 0.95", "O 130 (InGa2Zn) 2.49 -3.20 -3.76 -3.54 -4.01 0.78", "O 75 (In2Zn2) 2.50 1.54 1.59 1.46 1.77 0.45", "O 125 (In3) 2.61 3.66 3.95 3.57 4.29 0.42", "O 104 (In4) 2.61 -2.00 1.37 1.33 1.39 0.26", "O 160 (In3Zn) 2.70 1.24 1.83 1.62 2.08 0.53", "O 93 (In2GaZn) 2.71 4.28 3.80 3.67 4.05 0.95", "O 163 (In3Ga, was In2Ga) 2.97 3.57 2.69 2.50 2.88 0.59", "O 84 (In3Zn) 2.99 -2.16 -2.49 -2.42 -2.63 0.77", "Zn 54 (4 O) 3.00 27.9 27.5 28.0 27.9 0.55", "O 137 (InGaZn) 3.03 5.44 5.09 4.74 5.20 0.40", "O 145 (InGa2, was In2Ga2) 3.16 2.30 3.69 3.45 3.78 0.44", "In 25 (6 O) 3.28 -132 -256 -257 -273 0.34", "O 109 (In3Zn) 3.31 -2.20 2.78 2.68 2.96 0.60", "In 32 (6 O) 3.34 -282 -310 -308 -326 0.25", "O 114 (In4) 3.40 4.45 3.39 3.13 3.61 0.59", "O 90 (InGaZn2) 3.45 -2.63 -2.41 -2.36 -2.45 0.42", "O 136 (In3Zn) 3.52 -3.39 -3.37 -3.20 -3.51 0.05", "In 11 (6 O) 3.58 209 208 206 217 0.85", "In 6 (6 O) 3.71 -122 158 155 166 0.39", "O 118 (In2GaZn) 3.71 -2.97 -3.13 -3.05 -3.19 0.54", "In 1 (6 O) 3.72 -346 -294 -293 -312 0.47", "O 149 (In2Ga) 3.97 4.81 4.84 4.52 5.13 0.12"]}, "run_times": ["r²SCAN ground state, with core levels and field gradients, in VASP, 2 runs (168 atoms): 507 to 721 s each on 16 vCPUs (AMD EPYC).", "LAK ground state, with core levels and field gradients, in VASP (168 atoms): 774 s on 16 vCPUs (AMD EPYC).", "HSE06 ground state, with core levels and field gradients, in VASP (168 atoms): 2,525 s on 16 vCPUs (Intel Xeon)."]}